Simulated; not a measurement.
{"formula": "Ti3FeRu4", "space_group": "P4/mmm", "property": "orbital make-up of the electronic states", "method": {"name": "r²SCAN, with Löwdin's projections of the states", "program": "our DFT code", "known_error": "In our tests on 61 crystals, our DFT code and VASP agreed within 0.05 eV on a centre and 1 point on a share nine times in ten, but another choice of orbitals often changes a share by 10 to 60% of itself, and typically moves a centre by 0.1 eV, or by 0.3 for an early metal's d and 0.7 for a metal's p."}, "notes": ["Our DFT code projects the states on free atoms' orbitals, made orthogonal by Löwdin's method, and our own script averages over energy, so counts and shares are approximate.", "A shell's centre is the mean energy of the middle 80% of its filled states, over all its element's atoms, and its marks are the means around their 10% and 90% points. Its count includes its share of the bonds, so a formally empty shell has one too.", "Energies are from the Fermi level, and states are counted down to −12 eV, or −17 for Ti 3d. A shell may have gaps between its marks, so its centre is a mean and needn't be a level. Weight in a distant band can pull a mark far out, and the centre too.", "Densities of states are of both spins, and are converged to about 5%, except beside narrow peaks and in dips. Those at the Fermi level are averaged over about 0.1 eV, so beside a steep edge they take in its tail.", "The rest of the states lies in shells that aren't named, such as most elements' outer s, or in no orbital, as between the atoms. Most metals' empty p shells aren't projected on, so their neighbours' counts and shares take in part of that weight.", "The remaining notes are on the crystal's structure and ground state.", "r²SCAN puts the magnetic metals Cr, Fe and Co too low in energy beside many of their compounds, so one that has been made can seem unstable, most of all where that element is among its competing phases.", "r²SCAN can give a metal moments that are too large, or that the real one lacks, and can choose the wrong order."], "caution": "The crystal's structure or ground state is in some doubt; see the notes after the results.", "values": {"filled_shells": {"Ti 3d": {"electrons_per_atom": 2.8, "centre_eV": -2.47, "lower_mark_eV": -4.3, "upper_mark_eV": -0.7}, "Fe 3d": {"electrons_per_atom": 6.4, "centre_eV": -3.66, "lower_mark_eV": -5.2, "upper_mark_eV": -1.2}, "Ru 4d": {"electrons_per_atom": 7.4, "centre_eV": -2.66, "lower_mark_eV": -4.4, "upper_mark_eV": -1.0}}, "states_at_the_fermi_level_per_eV_per_atom": 0.3, "mean_states_per_eV_per_atom_in_ranges_from_the_fermi_level": {"−1.5 to 0 eV": 0.86, "−0.3 to 0 eV": 0.38, "0 to 0.3 eV": 0.24, "0 to 1.5 eV": 0.84}, "shares_at_the_fermi_level_percent": {"Ru 4d": 34, "Ti 3d": 31, "Fe 3d": 8, "the rest": 27}, "states_at_the_fermi_level_per_eV_per_atom_of_its_element": {"Ti 3d": 0.26, "Fe 3d": 0.2, "Ru 4d": 0.21}}, "structure": {"cell": {"a": 3.059, "c": 12.085}, "sites": [["Ti", "1a", 0, 0, 0], ["Ti", "2g", 0, 0, 0.2562], ["Fe", "1b", 0, 0, 0.5], ["Ru", "2h", 0.5, 0.5, 0.1261], ["Ru", "2h", 0.5, 0.5, 0.3781]], "relaxed_in": "r²SCAN", "starting_structure": "a calculated one from the Alexandria database"}, "ground_state": {"method": "r²SCAN", "program": "our DFT code", "energy_above_hull_meV_per_atom": 12, "magnetic_order": "ferromagnetic", "kind_of_order_is_decided_in_this_method": false}, "notes_on_the_results": {"notes": ["Within 1.5 eV of the Fermi level the density of states, per eV and atom and averaged over about 0.1 eV, is highest (2.07) at +1.35 eV. Within 1.5 eV of the Fermi level it is lowest (0.22) at +0.20 eV.", "The remaining notes are on the crystal's structure and ground state.", "The magnetic order is undecided, since the lowest states are too close to rank with confidence."]}, "run_times": {"this_property": ["Our DFT code, r²SCAN single point with density of states (8 atoms, 432 k-points, 2,646-point k-mesh for the density of states, spin-polarised): 32 s on 16 vCPUs (AMD EPYC)."]}}